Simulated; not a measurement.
{"formula": "MgNi9Sb2", "space_group": "P4/mmm", "property": "magnetic ground state among collinear orders", "method": {"name": "r²SCAN", "program": "dft", "known_error": "On metals of V to Ni other than oxides and halides in our tests, it told rightly whether a magnet has a net moment or is an antiferromagnet in 82 of 96, made strong magnets' net moments 14% too large on average, and gave moments to 13 of 22 that have no magnetic order. Its competing phases and elements may have used any of our builds. Put on one zero, their energies agreed within 0.13 meV per atom in nine of ten, but about one magnetic run in fifty ended in another state."}, "notes": ["The moments are spins alone, and a site's is that within a sphere whose radius is about 0.4 of its atom's shortest bond.", "A label such as Ni1 counts that element's sites, in the structure's order.", "The values with spin–orbit coupling rest on a further run, with no atom moved and the spins started along c. All the others leave it out.", "Moments that are too large can reverse the polarisation's sign, as they do in iron.", "In our tests r²SCAN made most magnetic metals' net moments too large, a few by over half. A weak moment can be several times too large, and even a large one may not be real."], "caution": "Some of these results are doubtful; see the notes after them.", "values": {"magnetic_order": "ferromagnetic", "kind_of_order_is_decided_in_this_method": true, "net_moment_μB_per_formula_unit": 0.93, "magnetisation_T": 0.073, "site_moments_μB": {"Ni1": 0.54, "Ni2": -0.22, "Ni4": 0.27}, "spin_polarisation_at_fermi_level_percent": -40, "with_spin_orbit": {"sizes_of_spin_moments_μB": {"Ni": {"from": 0.0, "to": 0.55}}, "net_spin_moment_μB_per_formula_unit": 0.95}, "without_it_on_the_same_k_points": {"sizes_of_spin_moments_μB": {"Ni": {"from": 0.0, "to": 0.55}}, "net_spin_moment_μB_per_formula_unit": 0.96}, "list_of_orders": [{"order": "parallel spins", "energy_meV_per_magnetic_atom": 0}, {"order": "spins opposed in all of the Ni1–Ni1 pairs at 3.67 Å (0.4 μB on only 1/7 of the Ni)", "energy_meV_per_magnetic_atom": 73}, {"order": "no moments", "energy_meV_per_magnetic_atom": 77}]}, "structure": {"cell": {"a": 3.673, "c": 10.923}, "sites": [["Mg", "1a", 0, 0, 0], ["Ni", "1c", 0.5, 0.5, 0], ["Ni", "2e", 0, 0.5, 0.5], ["Ni", "2h", 0.5, 0.5, 0.3355], ["Ni", "4i", 0, 0.5, 0.1629], ["Sb", "2g", 0, 0, 0.3272]], "relaxed_in": "r²SCAN", "starting_structure": "a calculated one from the Alexandria database"}, "ground_state": {"method": "r²SCAN", "program": "dft", "energy_above_hull_meV_per_atom": 59}, "notes_on_the_results": {"notes": ["By their coarse meshes of k-points, the list's energies can be several meV off.", "The polarisation is averaged over about 0.1 eV, and is negative since it favours the minority spin.", "This is the lowest state found from 14 collinear starts. The list's distances and energies, per magnetic atom, are from rougher runs with fewer k-points, on the structure relaxed from parallel spins. With the two compared states relaxed and with the full k-points, the best other state lies 66 meV per magnetic atom higher. The atoms that count as magnetic here are 1/9 of the Ni."]}}